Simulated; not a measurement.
{"formula": "As2Se3", "space_group": "P2_1/c", "property": "a dopant's or impurity's charge states, levels and formation energy", "of": {"defect": "interstitial Cu"}, "series": ["Guests between the atoms in As2Se3 (P2_1/c)", "Cu between the atoms in different crystals"], "results": {"r²SCAN+rVV10": {"method": {"name": "r²SCAN+rVV10 supercell at one k-point, searched from several starting structures in PBEsol, with more supplied afterwards, corrected for its size, and set against HSE06's band edges, with the energies of the states that are stable or nearly so from a larger supercell of 120 atoms at four k-points", "program": "VASP 6.6.1 for the supercells and the alignment of the band edges, and our DFT code for the host's permittivities, gap in HSE06 and competing phases, with our own scripts for the search, the relaxations and the size correction", "known_error": "As it's run here, against 10 measured levels of interstitials (all in Si or Ge), this method was 0.08 eV off on average, or 7% of the gap (18% at worst), where guessing mid-gap is 27% off. Any that it didn't find in the gap (2) count as at its edge. That passed our mark. The tests of the method as it's run here weren't blind: the calculation, and our rules for which values count, were refined after results on those cases had been seen, though nothing was fitted to them. Formation energies were checked only for 8 interstitial 3d metals in Si, and were 0.43 eV (16%) from measured ones on average, and mostly too low.", "formation_energies": "They are VASP's, all shifted by under 0.01 eV, which is our DFT code's difference from it on single points at a charge of +1, each with its own elements. That is because VASP's PAW files here are lighter."}, "values": {"host_band_gap_in_HSE06_eV": 2.0, "stable_charges": [1, -1, -3], "further_charges_may_be_stable": true, "transition_levels": [{"charges": "+1/-1", "above_valence_band_eV": 1.61, "below_conduction_band_eV": 0.39}, {"charges": "-1/-3", "above_valence_band_eV": 1.73, "below_conduction_band_eV": 0.27}], "formation_energy_with_fermi_level_at_valence_band_top_eV": {"+2": -0.42, "+1": -0.42, "-1": 2.79, "-2": 4.64, "-3": 6.26}, "formation_energy_with_fermi_level_in_mid_gap_eV": 0.58, "growth_for_these_energies": {"favours_the_defect": "most", "chemical_potentials_from_elements_at_0_K_eV": {"Cu": -0.3}, "in_equilibrium_with": ["elemental As", "solid Cu₉As₄Se₁₂ (structure from our own calculations)"]}, "capture_of_a_carrier": {"check_of_the_relaxation_energy": {"method": "r²SCAN+rVV10 in VASP, on its own structures, corrected for each cell's size", "in_the_first_supercell_at_one_k_point_eV": 0.27, "in_120_atoms_with_four_k_points_eV": 0.33}, "charge_before": -3, "captures": "hole", "zero_phonon_line_eV": 1.62, "relaxation_energy_eV": 0.27, "mean_phonon_energy_meV": 10, "huang_rhys_factor": 26.3, "classical_barrier_to_nonradiative_capture_eV": 1.68, "emission_peak_if_radiative_eV": 1.35, "emission_width_at_300_K_eV": 0.28}}, "bader_charges": {"method": "Bader's partition of r²SCAN+rVV10's density in our DFT code, on VASP's structures and spins, in units of e. They are usually much smaller than formal charges.", "by_the_cell's_charge": {"+1": {"guest": 0.41, "nearest_neighbours": [{"element": "As", "count": 1, "mean_charge": 0.44, "in_the_perfect_crystal": 0.55}, {"element": "Se", "count": 3, "mean_charge": -0.38, "in_the_perfect_crystal": -0.36}]}, "−1": {"guest": 0.33, "nearest_neighbours": [{"element": "As", "count": 1, "mean_charge": 0.28, "in_the_perfect_crystal": 0.55}, {"element": "Se", "count": 3, "mean_charge": -0.41, "in_the_perfect_crystal": -0.38}]}, "−3": {"guest": 0.36, "nearest_neighbours": [{"element": "Se", "count": 3, "mean_charge": -0.54, "in_the_perfect_crystal": -0.36}]}}}, "second_code": {"method": "Our DFT code repeated the stable states in r²SCAN+rVV10 as single points on VASP's structures and spins, with its own PAW files and its own energies of the elements. It then searched each for a lower electronic state, with the spin free and the atoms held. The structures, the band edges, any change in a larger supercell and any hydrogen-like estimate are taken from the first calculation, so those aren't checked.", "levels_above_valence_band": {"(+1/−1)": {"VASP_eV": 1.61, "dft_eV": 1.62, "difference_as_percent_of_the_gap": 0.8}, "(−1/−3)": {"VASP_eV": 1.73, "dft_eV": 1.74, "difference_as_percent_of_the_gap": 0.4}}, "formation_energy_from_the_elements_in_mid_gap": {"VASP_eV": 0.28, "dft_eV": 0.28, "difference_as_percent": 0.7}, "search_by_charge": {"+1": "It found no state more than 0.05 eV lower.", "−1": "It found no state more than 0.05 eV lower.", "−3": "It found no state more than 0.05 eV lower."}}}, "HSE06": {"method": {"name": "HSE06 supercell at one k-point, with the atoms relaxed from where r²SCAN+rVV10 left them after a search in PBEsol, and from the structures that were supplied afterwards, and corrected for its size, with r²SCAN+rVV10's changes of energy in a larger supercell of 120 atoms at four k-points", "program": "Our DFT code, after the semilocal runs in VASP 6.6.1, with our own scripts for the search, the relaxations and the size correction", "known_error": "As it's run here, against 9 measured levels of interstitials (all in Si or Ge), this method was 0.13 eV off on average, or 12% of the gap (28% at worst), where guessing mid-gap is 26% off. Any that it didn't find in the gap (2) count as at its edge. That missed our pass mark, since it lacked over a fifth of the levels. It gave no value for 1 more. The tests of the method as it's run here weren't blind: the calculation, and our rules for which values count, were refined after results on those cases had been seen, though nothing was fitted to them."}, "values": {"host_band_gap_eV": 2.04, "stable_charges": [1, -1, -3], "further_charges_may_be_stable": true, "transition_levels": [{"charges": "+1/-1", "above_valence_band_eV": 1.73, "below_conduction_band_eV": 0.31}, {"charges": "-1/-3", "above_valence_band_eV": 1.78, "below_conduction_band_eV": 0.26}]}}, "DD-RSH-CAM": {"method": {"name": "DD-RSH-CAM supercell at one k-point, with the atoms relaxed from where r²SCAN+rVV10 left them after a search in PBEsol, and from the structures that were supplied afterwards, and corrected for its size, with r²SCAN+rVV10's changes of energy in a larger supercell of 120 atoms at four k-points", "program": "Our DFT code, after the semilocal runs in VASP 6.6.1, with our own scripts for the search, the relaxations and the size correction", "known_error": "As it's run here, against 9 measured levels of interstitials (all in Si or Ge), this method was 0.23 eV off on average, or 20% of the gap (54% at worst), and mostly too high, where guessing mid-gap is 26% off. Any that it didn't find in the gap (2) count as at its edge. That missed our pass mark, since it lacked over a fifth of the levels. It gave no value for 1 more. The tests of the method as it's run here weren't blind: the calculation, and our rules for which values count, were refined after results on those cases had been seen, though nothing was fitted to them."}, "values": {"host_band_gap_eV": 2.16, "stable_charges": [2, 1, -1, -3], "further_charges_may_be_stable": true, "transition_levels": [{"charges": "+2/+1", "above_valence_band_eV": 0.26, "below_conduction_band_eV": 1.89}, {"charges": "+1/-1", "above_valence_band_eV": 1.81, "below_conduction_band_eV": 0.35}, {"charges": "-1/-3", "above_valence_band_eV": 1.86, "below_conduction_band_eV": 0.3}]}}}, "agreement": "The functionals r²SCAN+rVV10, HSE06 and DD-RSH-CAM agree that this defect can turn positive (a donor level) or negative (an acceptor level), but not on its charges: in r²SCAN+rVV10 and HSE06 it is stable at a charge of +1, −1 and −3; in DD-RSH-CAM at +2, +1, −1 and −3. A level counts here however deep it is, and needn't dope the crystal. Further charges may be stable in each. Of the levels that can be compared, (+1/−1) differs most: r²SCAN+rVV10, HSE06 and DD-RSH-CAM put it 80%, 85% and 84% of the way up their gaps, and differ by 5% of the gap. These results aren't independent: they share the structures that were supplied, the hybrids otherwise start from r²SCAN+rVV10's structures and spins, or from each other's, and try no other charge, and r²SCAN+rVV10 takes HSE06's band edges.", "formation_energy_from_the_elements_in_mid_gap": {"about": "The guest comes from its element at 0 K, and any atom that it replaces returns to its own, so no compound limits their chemical potentials. The Fermi level is in the middle of HSE06's gap, and each method has its own lowest charge there. The elements have r²SCAN's structures and magnetic orders in each method, but for weak moments and moves worth under 0.05 eV, and any change that r²SCAN found in a larger supercell is added in each. Unless it's noted otherwise, the r²SCAN and rev-vdW-DF2 values are VASP's, shifted by our DFT code's difference from it on single points in r²SCAN. The HSE06 value comes from the same code and supercells as its levels, with no dispersion forces. The rev-vdW-DF2 value comes from single points in VASP on r²SCAN's structures and spins, at each charge within 0.5 eV of the lowest in r²SCAN. HSE06's and rev-vdW-DF2's formation energies haven't been checked against measurements.", "r²SCAN+rVV10": {"program": "VASP, shifted towards our DFT code", "charge": 1, "energy_eV": 0.28}, "HSE06": {"program": "our DFT code", "charge": 1, "energy_eV": 0.1, "by_charge_with_fermi_level_at_valence_band_top_eV": {"+1": -0.92, "−1": 2.54, "−3": 6.1}}, "rev-vdW-DF2": {"program": "VASP, shifted towards our DFT code", "charge": 1, "energy_eV": 0.22}, "agreement": {"on_the_sign": "too near zero to tell", "spread_eV": 0.18, "spread_as_percent_of_the_mean_size": 90}}, "explaining_quantities": {"about": "These are for the first supercell, and the charges that came out stable, except those whose energy is only an estimate. Each functional relaxes from the last one's structure, and stops once it's predicted to gain under 8 meV more (16 in r²SCAN, after its first step), so distances may be a few hundredths of an Å off its own minimum, or still the last one's. One k-point can split bonds that should be equal, by as much as 6% for a soft centre in a narrow gap, and so a splitting of that size doesn't show a real distortion. A guest's move off its site may be false too. Orbitals are Kohn–Sham ones at the supercell's one k-point, which misses the band edges, and count from that functional's own valence-band top with no correction for the cell's charge, so they aren't transition levels. The nearest atoms needn't all be bonded.", "host_band_edges_on_r²SCAN+rVV10's_structure_with_the_mean_potentials_aligned": {"r²SCAN+rVV10": {"valence_band_top_eV": 0.0, "conduction_band_bottom_eV": 1.48}, "HSE06": {"valence_band_top_eV": -0.25, "conduction_band_bottom_eV": 1.75}}, "host_static_permittivity_in_r²SCAN_principal_values": [7.4, 12.0, 14.9], "r²SCAN+rVV10": {"moments_and_shares": "within VASP's atomic spheres", "by_charge": {"+1": {"nearest_atoms_Å": {"Se": [2.38, 2.39, 2.44], "As": [2.41]}, "largest_move_of_a_host_atom_Å": 0.19, "the_cell's_moment_μB": 0, "highest_filled_orbital": {"eV": -0.14, "percent_on_the_guest": 9}, "lowest_empty_orbital": {"eV": 1.54, "percent_on_the_guest": 2}}, "-1": {"nearest_atoms_Å": {"As": [2.33], "Se": [2.37, 2.48, 2.65]}, "largest_move_of_a_host_atom_Å": 0.79, "the_cell's_moment_μB": 0, "highest_filled_orbital": {"eV": 0.72, "percent_on_the_guest": 10}, "lowest_empty_orbital": {"eV": 1.5, "percent_on_the_guest": 1}}, "-3": {"nearest_atoms_Å": {"Se": [2.33, 2.33, 2.38], "As": [2.86]}, "largest_move_of_a_host_atom_Å": 2.4, "the_cell's_moment_μB": 0, "highest_filled_orbital": {"eV": 0.61, "percent_on_the_guest": 39}, "lowest_empty_orbital": {"eV": 1.6, "percent_on_the_guest": 1}}}}, "HSE06": {"moments_and_shares": "Hirshfeld's and Voronoi's, in our DFT code", "by_charge": {"+1": {"nearest_atoms_Å": {"Se": [2.4, 2.42, 2.5], "As": [2.42]}, "largest_move_of_a_host_atom_Å": 0.2, "the_cell's_moment_μB": 0, "highest_filled_orbital": {"eV": -0.18, "percent_on_the_guest": 2}, "lowest_empty_orbital": {"eV": 2.13, "percent_on_the_guest": 1}}, "-1": {"nearest_atoms_Å": {"As": [2.35], "Se": [2.38, 2.52, 2.69]}, "largest_move_of_a_host_atom_Å": 0.82, "the_cell's_moment_μB": 0, "highest_filled_orbital": {"eV": 0.9, "percent_on_the_guest": 9}, "lowest_empty_orbital": {"eV": 2.08, "percent_on_the_guest": 1}}, "-3": {"nearest_atoms_Å": {"Se": [2.35, 2.36, 2.41], "As": [2.89]}, "largest_move_of_a_host_atom_Å": 2.42, "the_cell's_moment_μB": 0, "highest_filled_orbital": {"eV": 0.55, "percent_on_the_guest": 17}, "lowest_empty_orbital": {"eV": 2.17, "percent_on_the_guest": 0}}}}, "DD-RSH-CAM": {"moments_and_shares": "Hirshfeld's and Voronoi's, in our DFT code", "by_charge": {"+2": {"nearest_atoms_Å": {"Se": [2.53, 2.53, 2.56, 2.56, 2.9, 2.91]}, "largest_move_of_a_host_atom_Å": 0.22, "the_cell's_moment_μB": 1, "moment_on_the_guest_μB": 0.75, "highest_filled_orbital": {"eV": -0.24, "percent_on_the_guest": 1}, "lowest_empty_orbital": {"eV": 2.11, "percent_on_the_guest": 25}}, "+1": {"nearest_atoms_Å": {"Se": [2.44, 2.45, 2.54], "As": [2.46]}, "largest_move_of_a_host_atom_Å": 0.19, "the_cell's_moment_μB": 0, "highest_filled_orbital": {"eV": -0.19, "percent_on_the_guest": 1}, "lowest_empty_orbital": {"eV": 2.25, "percent_on_the_guest": 1}}, "-1": {"nearest_atoms_Å": {"As": [2.38], "Se": [2.42, 2.56, 2.72]}, "largest_move_of_a_host_atom_Å": 0.83, "the_cell's_moment_μB": 0, "highest_filled_orbital": {"eV": 0.94, "percent_on_the_guest": 8}, "lowest_empty_orbital": {"eV": 2.21, "percent_on_the_guest": 1}}, "-3": {"nearest_atoms_Å": {"Se": [2.38, 2.39, 2.45], "As": [2.95]}, "largest_move_of_a_host_atom_Å": 2.41, "the_cell's_moment_μB": 0, "highest_filled_orbital": {"eV": 0.47, "percent_on_the_guest": 8}, "lowest_empty_orbital": {"eV": 2.31, "percent_on_the_guest": 0}}}}}, "structure": {"host": {"relaxed_in": "r²SCAN+rVV10", "relaxed_by": "our DFT code", "cell": {"a": 4.322, "b": 9.996, "c": 12.807, "beta": 109.2}, "sites": [["As", "4e", 0.108, 0.1757, 0.4892], ["As", "4e", 0.3747, 0.1973, 0.7645], ["Se", "4e", 0.1281, 0.6193, 0.5974], ["Se", "4e", 0.3178, 0.0911, 0.3468], ["Se", "4e", 0.4401, 0.702, 0.3782]], "starting_structure": "a measured one from the Crystallography Open Database"}, "defect_in_r²SCAN+rVV10": {"supercell_vectors_Å": [[0.0, 9.996, 0.0], [0.104, 0.0, 12.094], [12.967, 0.0, 0.006]], "the_16_nearest_atoms_from_the_guest_by_charge_Å": {"+1": [["Se", 1.61, -1.13, -1.34], ["Se", 1.28, 0.93, 1.79], ["As", -1.46, -1.89, 0.32], ["Se", -1.01, 2.01, -0.94], ["Se", -3.05, -1.23, -1.34], ["Se", -3.09, 0.87, 1.74], ["As", 1.87, 3.07, 0.74], ["As", 3.12, -1.99, 0.43], ["As", -0.36, 1.82, 3.46], ["Se", 1.61, -2.94, 2.09], ["Se", 3.24, 2.06, -1.0], ["As", -2.55, 2.99, 0.71], ["As", 0.78, -3.21, -2.34], ["Se", 1.22, 1.2, -3.67], ["Se", -0.68, -3.98, -0.6], ["As", -1.28, -1.73, 3.74]], "-1": [["As", 0.74, -2.19, 0.28], ["Se", -1.94, 0.79, -1.1], ["Se", 0.3, 1.82, 1.66], ["Se", 2.31, 0.74, -1.05], ["Se", -1.83, -1.54, 2.02], ["Se", 2.23, -1.38, 1.95], ["As", -0.37, 1.71, -2.81], ["As", 1.75, 2.88, -0.02], ["As", 0.87, -1.78, -3.01], ["As", -2.54, 2.9, 0.02], ["Se", 2.27, -2.98, -1.47], ["Se", -2.15, -3.18, -1.39], ["Se", 0.2, 3.73, -1.66], ["As", -3.47, -2.18, 0.39], ["Se", -3.91, 1.82, 1.72], ["As", 1.74, 3.09, 3.31]], "-3": [["Se", -0.95, 0.83, -1.96], ["Se", 1.45, 1.52, 1.0], ["Se", -0.91, -1.64, 1.47], ["As", -1.28, 0.47, 2.51], ["As", 2.24, -1.86, 1.29], ["Se", -2.87, 1.49, 0.95], ["As", 0.54, -0.34, -3.36], ["As", -3.47, -0.48, -0.23], ["As", 2.6, 0.22, 2.57], ["Se", 3.61, 0.31, -1.71], ["Se", -0.92, -3.33, -2.14], ["Se", 1.13, 3.62, -1.54], ["Se", 1.18, -0.48, 4.45], ["As", 1.81, -4.28, -0.55], ["As", -2.49, -4.1, -0.44], ["Se", -1.09, 4.68, 1.17]]}}}, "notes": {"on all the methods": ["Charges from +3 to −3 were calculated, in a supercell of 60 atoms whose images lie 10.0 Å apart. There, at one mean-value k-point, away from Γ, VASP relaxed 105 defect structures with PBEsol, and then, with r²SCAN+rVV10, the best at each charge that the defect held. A relaxation stops, often at its first step in the second functional, once it is predicted to gain under 4 meV more in the first or 8 meV in the second (16 after its first step), and that gain is counted. One that runs out of steps may have up to 50 meV left. The size correction (after Kumagai and Oba) uses a static permittivity of 7.4 to 14.9 by axis. Of the structures in PBEsol, 36 began from random places, at charges of +2, +1 and −1, and five of these came to no usable end. Where PBEsol left other forms near the best there, the lowest few were relaxed in r²SCAN+rVV10 too. Last, six in PBEsol began from the best structure of a nearby charge. That stage found no clearly lower state that is counted. Since the first supercell's size can decide between close structures, one more of them, at a charge of −1, was relaxed in r²SCAN+rVV10 in a larger one too. No clearly lower state came of that. After all that, two more structures were supplied, since other runs of ours suggested a lower state or a further stable charge. At −2 and −3 there were two that we had reached by relaxations, at this charge or others, from a starting structure with the guest in a host atom's place and that atom beside it. Each was relaxed in r²SCAN+rVV10 in the first supercell and, if it was sound there, in the larger one, which decides. At −2 and −3 it gave the only state that the defect holds by itself in r²SCAN+rVV10. This study's search in PBEsol hadn't reached −2 and −3. Each form that we had reached so was also tried in PBEsol at any nearby charge where it seemed promising, and only the best were supplied.", "But for what was supplied, only its likeliest places and some random ones were calculated, so a lower one may have been missed.", "A guest that takes a host atom's site, and leaves that atom between the others, can count as this defect too, but the search often misses such forms. The values aren't compared with those of the two as separate defects, which may cost less.", "At a charge of −3 it has pushed one As so far that it may have taken that atom's site, and left that atom as the interstitial. The two may then cost less apart.", "Only the nearest neighbours are listed, so longer bonds may be left out.", "Every value leaves out spin–orbit coupling, which in r²SCAN+rVV10 hardly changes the host's gap.", "The host was relaxed with its symmetry kept. On a coarser k-mesh that both codes took, VASP's gap with the supercell's PAW files differs from our DFT code's in HSE06 by −0.006 eV (−0.3%), and in DD-RSH-CAM by +0.011 eV (+0.5%).", "DD-RSH-CAM's share of exact exchange comes from the electronic permittivity in r²SCAN, and wasn't made self-consistent. Fitted to the screening in the random-phase approximation on r²SCAN's bands, its inverse range is 1.20 Å⁻¹.", "The search can still miss a lower structure. In 91 settled defects of a random sample, twelve further random starting structures at each charge that they held lowered the least energy at some Fermi level by over 0.1 eV in 11, in r²SCAN's first supercell. The median of those falls was 0.4 eV (17% of the gap), and the largest 1.9 eV. Counting unstable charges too, 27 of 424 states fell by over 0.1 eV. This record's values include no such further random structures.", "To scale any error here, 0.1 eV is 5% of this crystal's gap in HSE06. The tests and other runs of ours that the methods' notes cite mostly used earlier builds of the programs."], "on r²SCAN+rVV10": ["Aligned by the mean electrostatic potential, HSE06's valence-band top lies 0.25 eV below r²SCAN+rVV10's, and its conduction-band bottom 0.26 eV above r²SCAN+rVV10's, whose gap is 1.48 eV with the supercell's settings. Unless it is said below, a deep level stays put while those edges move, so its depth changes by that edge's shift.", "With r²SCAN+rVV10, VASP also relaxed the states that are stable or nearly so in a larger supercell, of 120 atoms whose images lie 15.7 Å apart, and corrected them likewise. That changed their energies by +0.02 eV at +2, 0.00 eV at +1, +0.02 eV at −1, +0.06 eV at −2 and +0.10 eV at −3. In that cell they and the perfect crystal were last relaxed with four k-points in place of one, which by itself changed their energies by up to 0.04 eV. The results include those changes, while the structures and the relaxation that follows a capture are the first cell's. Any other charge takes the change of the nearest one that was repeated. Counting from the valence-band top, the first cell alone gave (+2/+1) at 0.02 eV; (+1/−1) at 1.60 eV; (−1/−3) at 1.69 eV.", "The level (+1/−1) takes more than one electron at once (negative U), and there the charge 0 lies 0.31 eV higher by a hydrogen-like estimate. The level (−1/−3) takes more than one electron at once (negative U), and there the charge −2 lies 0.11 eV higher.", "At a charge of +1, it has 3 Se at 2.38 to 2.44 Å and 1 As at 2.41 Å. At a charge of −1, it has 1 As at 2.33 Å and 3 Se at 2.37 to 2.65 Å, and one Se atom has moved 0.8 Å away from it. At a charge of −3, it has 3 Se at 2.33 to 2.38 Å, and one As atom has moved 2.4 Å away from it.", "At a charge of +3 it or the atoms near it can rearrange, but the best such structure that was found misses being stable by 0.74 eV where it comes nearest: it has 6 Se at 2.42 to 2.93 Å.", "From its element at 0 K, whatever else that would form, it costs 0.30 eV less.", "At a charge of −3 the defect can capture a hole from the valence-band top, which frees 1.62 eV. The atoms then move, by 9.1 amu^½ Å in mass-weighted distance, and give 0.27 eV to phonons, so the emission peaks at 1.35 eV. By the forces that set off that motion, the phonons' mean energy is 10 meV, and so the Huang–Rhys factor is 26. That makes the band 0.12 eV wide at half its height in the cold, and 0.28 eV at 300 K. The two states' parabolas cross 1.7 eV up, which is the classical barrier to capture without light. Any error in HSE06's gap passes into these energies. This capture is at the level (−2/−3), 1.62 eV above the valence-band top and 0.38 eV below the conduction-band bottom. That isn't among the levels above, since the state at a charge of −2 misses being stable by 0.11 eV where it comes nearest. In that state, with one unpaired electron and 61% of the atoms' spin on one Cu, one Se and one As, it has 3 Se at 2.36 to 2.45 Å and 1 As at 2.47 Å, and one As atom has moved 2.3 Å away from it. Stiff modes rule the phonons' mean energy, so the Huang–Rhys factor is a lower bound. This isn't the light of a transition within Cu's own d or f shells, which wasn't calculated. In our tests of an earlier version of this method in GaN, emission peaks were 0.15 to 0.9 eV too low, or 4 to 26% of its gap.", "At a charge of +1 and −1 at least one starting structure didn't settle, or moved atoms too far out for this cell, and is left out. Where Cu has a partly filled d or f shell, its levels are less sure, since r²SCAN misplaces such a shell. That near the conduction-band bottom, and at so high a charge, (−1/−3) may not lie in the gap at all, given the error of the correction for the cell's size. The study stops at a charge of −3, though the defect may have room for more electrons. So a level may be missing, and the formation energy too high where the Fermi level is high.", "These numbers aren't settled, and are only for information. With the Fermi level at the valence-band top, the formation energy came out at 0.32 eV at a charge of +3.", "With the Fermi level less than 0.42 eV above the valence-band top its energy is below zero, so it would form until it had pushed the Fermi level back.", "The chemical potentials rest on energies at 0 K in r²SCAN+rVV10, by our DFT code, of the elements, the host and any competing phases, each relaxed within its symmetry and searched for lower magnetic states in small cells. Those phases were picked from lists of known and predicted crystals by earlier calculations and learned potentials' estimates, so one may have been missed. Unmeasured cells that seem to be only the host with a little of the guest weren't counted.", "The potentials depend on a compound of which our lists have no measured structure. If it isn't really so stable, the defect would usually cost less."], "on HSE06": ["Our DFT code then relaxed the perfect cell and six of the defect's structures in HSE06, on the same lattice but without dispersion forces. The perfect cell's atoms moved by up to 0.03 Å, which gained 0.11 eV, and the defect's structures were given the same moves beforehand. The valence-band top and the gap of 2.04 eV are HSE06's by our DFT code for the crystal's own cell, whose atoms were relaxed likewise, but on a k-mesh and with its symmetry kept. That widened the gap by 0.04 eV.", "At each structure's end our DFT code searched for a lower electronic state, with the net spin free. The atoms were held in that search, so it can miss a state that is lower only once they have moved. For the states that count it found none more than 0.03 eV lower.", "Last, this hybrid relaxed the defect straight from each supplied structure. At −2 and −3 that gave the state that counts, whose gain on relaxing is from there.", "With r²SCAN+rVV10, VASP also relaxed the states that are stable or nearly so in a larger supercell, of 120 atoms whose images lie 15.7 Å apart, and corrected them likewise. That changed their energies by +0.02 eV at +2, 0.00 eV at +1, +0.02 eV at −1, +0.06 eV at −2 and +0.10 eV at −3. In that cell they and the perfect crystal were last relaxed with four k-points in place of one, which by itself changed their energies by up to 0.04 eV. HSE06 wasn't run in that cell, and its energies at those charges are given the same changes. Any other charge takes the change of the nearest one that was repeated.", "As the Fermi level rises through the gap, the defect's charge goes from +1 to −1, then −3. (+1/−1) lies 1.73 eV above the valence-band top and 0.31 eV below the conduction-band bottom. It takes more than one electron at once (negative U), and there the charge 0 lies 0.23 eV higher by a hydrogen-like estimate. (−1/−3) lies 1.78 eV above the valence-band top and 0.26 eV below the conduction-band bottom. It takes more than one electron at once (negative U), and there the charge −2 lies 0.17 eV higher.", "Counting from the valence-band top, the study from r²SCAN+rVV10's energies, in HSE06's gap of 2.00 eV on r²SCAN's structure, has (+1/−1) at 1.61 eV; (−1/−3) at 1.73 eV.", "At a charge of +1, it has 3 Se at 2.40 to 2.50 Å and 1 As at 2.42 Å. At a charge of −1, it has 1 As at 2.35 Å and 3 Se at 2.38 to 2.69 Å, and one Se atom has moved 0.8 Å away from it. At a charge of −3, it has 3 Se at 2.35 to 2.41 Å, and one As atom has moved 2.4 Å away from it.", "At a charge of +3 it can rearrange, but the best such structure that was found misses being stable by 0.58 eV where it comes nearest: it has 6 Se at 2.43 to 2.94 Å.", "The defect's own relaxation in HSE06 gained 0.02 eV at +3, 0.02 eV at +2, 0.02 eV at +1, 0.04 eV at −1, 0.04 eV at −2 and 0.04 eV at −3.", "The following capture's numbers are only for information, and aren't settled, since one of its two states isn't counted as stable. At a charge of −3 the defect can capture a hole from the valence-band top, which frees 1.61 eV. The atoms then move, by 9.6 amu^½ Å in mass-weighted distance, and give 0.33 eV to phonons, so the emission peaks at 1.28 eV. By the forces that set off that motion, the phonons' mean energy is 11 meV, and so the Huang–Rhys factor is 31. That makes the band 0.14 eV wide at half its height in the cold, and 0.31 eV at 300 K. The two states' parabolas cross 1.2 eV up, which is the classical barrier to capture without light. Any error in HSE06's gap passes into these energies. This capture is at the level (−2/−3), 1.61 eV above the valence-band top and 0.42 eV below the conduction-band bottom. That isn't among the levels above, since the state at a charge of −2 misses being stable by 0.17 eV where it comes nearest. In that state, with one unpaired electron and 62% of the atoms' spin on one Se, one Cu and one As, it has 3 Se at 2.38 to 2.49 Å and 1 As at 2.48 Å, and one As atom has moved 2.3 Å away from it.", "At a charge of +1 and −1 at least one starting structure didn't settle, or moved atoms too far out for this cell, and is left out. Where Cu has a partly filled d or f shell, its levels are less sure, since its starting structures and spins come mostly from semilocal functionals, and a hybrid too can misplace such a shell. That near the conduction-band bottom, and at so high a charge, (−1/−3) may not lie in the gap at all, given the error of the correction for the cell's size. The study stops at a charge of −3, though the defect may have room for more electrons. So a level may be missing where the Fermi level is high."], "on DD-RSH-CAM": ["Our DFT code then relaxed the perfect cell and six of the defect's structures in DD-RSH-CAM, on the same lattice but without dispersion forces. The perfect cell's atoms moved by up to 0.03 Å, which gained 0.12 eV, and the defect's structures were given the same moves beforehand. The valence-band top and the gap of 2.16 eV are DD-RSH-CAM's by our DFT code for the crystal's own cell, whose atoms were relaxed likewise, but on a k-mesh and with its symmetry kept. That widened the gap by 0.04 eV. DD-RSH-CAM's share of exact exchange falls from 100% at short range to 11% at long range, which is the inverse of the crystal's electronic permittivity, and is half way between at 0.4 Å.", "At each structure's end our DFT code searched for a lower electronic state, with the net spin free. The atoms were held in that search, so it can miss a state that is lower only once they have moved. At a charge of +3 it found a state 0.33 eV lower, with a net moment of 0.0 μB, which isn't counted, since a carrier is in a band or a wide orbital there, which gains too much by exchange with itself in so small a cell.", "Last, this hybrid relaxed the defect straight from each supplied structure. At −2 and −3 that gave the state that counts, whose gain on relaxing is from there.", "With r²SCAN+rVV10, VASP also relaxed the states that are stable or nearly so in a larger supercell, of 120 atoms whose images lie 15.7 Å apart, and corrected them likewise. That changed their energies by +0.02 eV at +2, 0.00 eV at +1, +0.02 eV at −1, +0.06 eV at −2 and +0.10 eV at −3. In that cell they and the perfect crystal were last relaxed with four k-points in place of one, which by itself changed their energies by up to 0.04 eV. DD-RSH-CAM wasn't run in that cell, and its energies at those charges are given the same changes. Any other charge takes the change of the nearest one that was repeated.", "As the Fermi level rises through the gap, the defect's charge goes from +2 to +1, then −1, then −3. (+2/+1) lies 0.26 eV above the valence-band top and 1.89 eV below the conduction-band bottom. (+1/−1) lies 1.81 eV above the valence-band top and 0.35 eV below the conduction-band bottom. It takes more than one electron at once (negative U), and there the charge 0 lies 0.27 eV higher by a hydrogen-like estimate. (−1/−3) lies 1.86 eV above the valence-band top and 0.30 eV below the conduction-band bottom. It takes more than one electron at once, but there the charge −2 lies 0.02 eV higher, so near that a negative U isn't shown.", "Counting from the valence-band top, the study from r²SCAN+rVV10's energies, in HSE06's gap of 2.0 eV, has (+1/−1) at 1.61 eV; (−1/−3) at 1.73 eV. That puts (+1/−1) 0.39 eV and (−1/−3) 0.27 eV below HSE06's conduction-band bottom.", "At a charge of +1, it has 3 Se at 2.44 to 2.54 Å and 1 As at 2.46 Å. At a charge of +2, with one unpaired electron and 74% of the atoms' spin on one Cu, it has 6 Se at 2.53 to 2.91 Å. At a charge of −1, it has 1 As at 2.38 Å and 3 Se at 2.42 to 2.72 Å, and one Se atom has moved 0.8 Å away from it. At a charge of −3, it has 3 Se at 2.38 to 2.45 Å, and one As atom has moved 2.4 Å away from it.", "The defect's own relaxation in DD-RSH-CAM gained 0.03 eV at +3, 0.03 eV at +2, 0.07 eV at +1, 0.06 eV at −1, 0.18 eV at −2 and 0.09 eV at −3.", "The following capture's numbers are only for information, and aren't settled, since one of its two states isn't counted as stable. At a charge of −3 the defect can capture a hole from the valence-band top, which frees 1.83 eV. The atoms then move, by 9.5 amu^½ Å in mass-weighted distance, and give 0.21 eV to phonons, so the emission peaks at 1.63 eV. By the forces that set off that motion, the phonons' mean energy is 15 meV, and so the Huang–Rhys factor is 14. That makes the band 0.13 eV wide at half its height in the cold, and 0.25 eV at 300 K. The two states' parabolas cross 3.2 eV up, which is the classical barrier to capture without light. Any error in DD-RSH-CAM's gap passes into these energies. This capture is at the level (−2/−3), 1.83 eV above the valence-band top and 0.32 eV below the conduction-band bottom. That isn't among the levels above, since the state at a charge of −2 misses being stable by 0.02 eV where it comes nearest. In that state, with one unpaired electron and 74% of the atoms' spin on one Cu, it has 3 Se at 2.41 to 2.54 Å and 1 As at 2.52 Å, and one As atom has moved 2.4 Å away from it.", "At a charge of +1 and −1 at least one starting structure didn't settle, or moved atoms too far out for this cell, and is left out. Where Cu has a partly filled d or f shell, its levels are less sure, since its starting structures and spins come mostly from semilocal functionals, and a hybrid too can misplace such a shell. That near the valence-band top, and at so high a charge, (+2/+1) may not lie in the gap at all, given the error of the correction for the cell's size. That near the conduction-band bottom, and at so high a charge, (−1/−3) may not lie in the gap at all, given the error of the correction for the cell's size. The study stops at a charge of −3, though the defect may have room for more electrons. So a level may be missing where the Fermi level is high."]}, "run_times": ["HSE06 single point, with a search for lower states, in our DFT code (60 atoms): 1,252 s on 8 vCPUs (Intel Xeon).", "HSE06 relaxation, with a search for lower states, in our DFT code, 5 runs (60 to 61 atoms): 605 to 1,396 s each on 8 vCPUs (AMD EPYC, Intel Xeon).", "HSE06 band edges of the host in our DFT code, 2 runs (20 atoms): 55 to 74 s each on 16 vCPUs (AMD EPYC, Intel Xeon).", "HSE06 relaxation of the host's own cell in our DFT code (20 atoms): 133 s on 8 vCPUs (Intel Xeon).", "DD-RSH-CAM single point, with a search for lower states, in our DFT code (60 atoms): 827 s on 8 vCPUs (Intel Xeon).", "DD-RSH-CAM relaxation, with a search for lower states, in our DFT code, 5 runs (60 to 61 atoms): 1,015 to 10,281 s each on 8 vCPUs (AMD EPYC, Intel Xeon).", "DD-RSH-CAM band edges of the host in our DFT code, 2 runs (20 atoms): 66 to 94 s each on 16 vCPUs (AMD EPYC, Intel Xeon).", "DD-RSH-CAM relaxation of the host's own cell in our DFT code (20 atoms): 84 s on 8 vCPUs (AMD EPYC).", "HSE06 relaxation, with a search for lower states, in our DFT code, 2 runs (61 atoms): 18 to 34 s each on one H100.", "HSE06 single point, with a search for lower states, in our DFT code (61 atoms): 19 s on one H100.", "DD-RSH-CAM relaxation, with a search for lower states, in our DFT code, 2 runs (61 atoms): 29 to 67 s each on one H100.", "DD-RSH-CAM single point, with a search for lower states, in our DFT code (61 atoms): 41 s on one H100.", "HSE06 single point of a reference in our DFT code (1 atoms): 14 s on 8 vCPUs (AMD EPYC).", "r²SCAN+rVV10 single point, with a search for lower states, in our DFT code, 4 runs (60 to 61 atoms): 59 to 169 s each on 8 vCPUs (AMD EPYC, Intel Xeon).", "r²SCAN+rVV10 single point of a reference in our DFT code (1 atoms): 3 s on 8 vCPUs (AMD EPYC)."]}